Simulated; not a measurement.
{"formula": "HgIn2S4", "space_group": "Fd-3m", "property": "the gap, split-off energies, and Rashba and valley splittings of an insulator", "method": {"name": "a study of the band edges with spin–orbit coupling, starting from the crystal as relaxed in r²SCAN", "program": "dft", "settings": {"functional": "r2SCAN"}, "run_in": "r²SCAN with spin–orbit coupling", "as_run": ["The DFT code calculated the crystal again in r²SCAN with spin–orbit coupling, self-consistently and with no atom moved."], "in_general": "The DFT code finds the band edges self-consistently with spin–orbit coupling, on the ground state's structure. A Rashba or other linear coefficient is half the slope at which the spins' branches part, from where time reversal joins them. In r²SCAN, split-off energies lie typically 5% under the measurements in Carrier and Wei (arXiv:cond-mat/0403409). One giant Rashba splitting matches Sakano's photoemission (arXiv:1205.3005). The gaps are too narrow. The DFT code gives the levels and spins. Our own scripts take their differences and slopes, and take the crystal field out of a split-off energy by Hopfield's model."}, "notes": ["The DFT code calculated the crystal again in r²SCAN with spin–orbit coupling, self-consistently and with no atom moved.", "The crystal has an inversion, which with time reversal keeps every level twofold, so no band's spins are split."], "structure": {"origin_choice": 2, "cell": {"a": 10.943}, "sites": [["Hg", "8a", 0.125, 0.125, 0.125], ["In", "16d", 0.5, 0.5, 0.5], ["S", "32e", 0.2601, 0.2601, 0.2601]], "relaxed_in": "r²SCAN", "starting_structure": "a measured one from the Crystallography Open Database"}, "values": {"band_gap_with_spin–orbit_coupling_in_r²SCAN_in_eV": 0.93, "split-off_energy_of_the_valence_edge_in_r²SCAN_in_eV": null, "spin_splitting_at_the_valence_edge_in_r²SCAN_in_meV": 0, "linear_coefficient_of_the_valence_edge's_spin_splitting_in_r²SCAN_in_eV_Å": 0, "share_of_Rashba's_pattern_in_the_valence_edge's_spins_in_r²SCAN_in_%": 0, "share_of_the_valence_edge's_spins_on_one_axis_in_r²SCAN_in_%": null, "overall_share_of_the_valence_edge's_spins_on_one_axis_in_r²SCAN_in_%": null, "split-off_energy_of_the_conduction_edge_in_r²SCAN_in_eV": null, "spin_splitting_at_the_conduction_edge_in_r²SCAN_in_meV": 0, "linear_coefficient_of_the_conduction_edge's_spin_splitting_in_r²SCAN_in_eV_Å": 0, "share_of_Rashba's_pattern_in_the_conduction_edge's_spins_in_r²SCAN_in_%": 0, "share_of_the_conduction_edge's_spins_on_one_axis_in_r²SCAN_in_%": null, "overall_share_of_the_conduction_edge's_spins_on_one_axis_in_r²SCAN_in_%": null, "valley_splitting_of_the_valence_edge_in_r²SCAN_in_meV": 0}, "notes_on_the_results": {"notes": ["Band gap with the coupling: 0.93 eV, indirect, from a point near k = (0.54, 0.54, 0) to Γ, against 0.93 eV without it. Here k is in the reciprocal axes of the conventional cell.", "Without the coupling, neither edge is a threefold level that lies clear of the other bands, so no split-off energy is given."]}, "run_times": {"this_calculation": ["r²SCAN+SOC single point with band energies (14 atoms, 4×4×4 k-mesh, with a search for the band edges over many further k-points): 20 s on 16 vCPUs (Intel Xeon)."]}}